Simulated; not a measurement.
{"formula": "BeSnN2", "space_group": "I-42d", "property": "infrared spectrum", "method": {"name": "r²SCAN, from the harmonic vibrations at Γ and the Born charges", "program": "dft", "known_error": "In our tests of r²SCAN on 200 measured infrared and Raman lines of 41 crystals, half of the frequencies were within 1.6% and nine in ten within 7%, soft ones worst, but no intensity was compared with a measurement."}, "notes": ["By symmetry, the optical modes are A1 + 3B1, seen in Raman spectra alone; 3B2 + 6E, seen in both Raman and infrared spectra; and 2A2, seen in neither.", "Only a few kinds of bond are examined in naming a mode's motion, so it may also stretch others.", "The lines are at their harmonic, transverse frequencies. Stability away from Γ wasn't calculated. Intensities are areas, averaged over directions and for a mole of the formula as it's written. A relative one has the largest as 100, and is null where symmetry forbids the line. Brackets give the direction of the field that is absorbed. Only the main shares of the kinetic energy are given.", "The values leave out spin–orbit coupling.", "The remaining notes are on the crystal's structure and ground state.", "The gap in r²SCAN is typically 20 to 30% too narrow, by our tests."], "caution": "The crystal's structure or ground state is in some doubt; see the notes after the results.", "values": {"infrared_active_lines": 9, "strongest_line_cm-1": 652, "its_intensity_km_per_mol": 1833, "total_intensity_km_per_mol": 4215, "highest_polar_longitudinal_frequency_cm-1": 803, "lines": [{"frequency_cm-1": 176, "symmetry": "E (⊥ c)", "relative_intensity": 0, "raman_active": true, "kinetic_energy": "Sn 92%"}, {"frequency_cm-1": 225, "symmetry": "B1", "relative_intensity": null, "raman_active": true, "kinetic_energy": "Sn 93%"}, {"frequency_cm-1": 316, "symmetry": "B2 (∥ c)", "relative_intensity": 11, "raman_active": true, "kinetic_energy": "N 49%, Be 30%, Sn 21%"}, {"frequency_cm-1": 395, "symmetry": "E (⊥ c)", "relative_intensity": 28, "raman_active": true, "kinetic_energy": "N 66%, Sn 18%, Be 16%"}, {"frequency_cm-1": 537, "symmetry": "E (⊥ c)", "relative_intensity": 0, "raman_active": true, "kinetic_energy": "N 52%, Be 44%", "motion": "stretches Be–N"}, {"frequency_cm-1": 573, "symmetry": "E (⊥ c)", "relative_intensity": 0, "raman_active": true, "kinetic_energy": "Be 62%, N 34%"}, {"frequency_cm-1": 574, "symmetry": "A2", "relative_intensity": null, "raman_active": false, "kinetic_energy": "N 100%", "motion": "stretches Be–N"}, {"frequency_cm-1": 584, "symmetry": "B2 (∥ c)", "relative_intensity": 50, "raman_active": true, "kinetic_energy": "Be 61%, N 39%", "motion": "stretches Be–N"}, {"frequency_cm-1": 601, "symmetry": "A1", "relative_intensity": null, "raman_active": true, "kinetic_energy": "N 100%"}, {"frequency_cm-1": 603, "symmetry": "E (⊥ c)", "relative_intensity": 22, "raman_active": true, "kinetic_energy": "N 66%, Be 31%", "motion": "stretches Be–N"}, {"frequency_cm-1": 614, "symmetry": "B1", "relative_intensity": null, "raman_active": true, "kinetic_energy": "Be 93%", "motion": "stretches Be–N"}, {"frequency_cm-1": 649, "symmetry": "B1", "relative_intensity": null, "raman_active": true, "kinetic_energy": "N 94%"}, {"frequency_cm-1": 652, "symmetry": "E (⊥ c)", "relative_intensity": 100, "raman_active": true, "kinetic_energy": "N 57%, Be 41%"}, {"frequency_cm-1": 668, "symmetry": "B2 (∥ c)", "relative_intensity": 19, "raman_active": true, "kinetic_energy": "N 94%"}, {"frequency_cm-1": 678, "symmetry": "A2", "relative_intensity": null, "raman_active": false, "kinetic_energy": "N 100%"}]}, "structure": {"cell": {"a": 4.433, "c": 8.963}, "sites": [["Be", "4a", 0, 0, 0], ["Sn", "4b", 0, 0, 0.5], ["N", "8d", 0.1978, 0.25, 0.125]], "relaxed_in": "r²SCAN", "starting_structure": "a calculated one from the Open Quantum Materials Database"}, "ground_state": {"method": "r²SCAN", "program": "dft", "energy_above_hull_meV_per_atom": 85, "magnetic_order": "none"}, "notes_on_the_results": {"notes": ["The Born charges, as means over directions and each element's atoms, are 1.84 for Be, 3.33 for Sn and −2.59 for N.", "The remaining notes are on the crystal's structure and ground state.", "Another structure of this formula, one built by analogy with a form of BeSiN₂, in space group Pna2_1, lies 28 meV per atom below the crystal."]}, "run_times": {"this_property": ["r²SCAN DFPT Γ-point phonons, permittivity and Born charges with their ground state (8 atoms, 200 k-points, further k-points of its own for the field's response): 22 s on 16 vCPUs (Intel Xeon)."]}}